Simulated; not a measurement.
{"formula": "GaAl2N3", "space_group": "Cc", "property": "point defect", "of": {"defect": "Al vacancy", "site": ["Al", "4a", 0, 0.2512, 0.4998]}, "method": {"name": "HSE06 supercell at one k-point, with the atoms held where r²SCAN left them after a search in PBEsol, and corrected for its size", "program": "VASP 6.6.1, with our DFT code for the band gap and the permittivities, and pydefect 0.10.1 for the correction", "known_error": "This sort of defect wasn't checked systematically, but donors' levels deeper than 0.1 eV were 0.3 eV from measured ones on average, and anion vacancies' 0.5 eV; it binds localised holes less deeply than our study in r²SCAN, by up to 2 eV in the widest gaps."}, "notes": ["At a charge of −1 or above, the vacancy's holes can bond the anions around it in many ways. So further starting structures brought those anions together, or moved one towards the empty site. The most promising new structures, if any, were also relaxed in r²SCAN, and count where it finds them clearly lower. A still lower one isn't ruled out.", "The remaining notes are on the crystal's structure and ground state.", "The gap in r²SCAN is typically 20 to 30% too narrow, by our tests."], "caution": "Some of these results are doubtful; see the notes after them.", "structure": {"cell": {"a": 5.403, "b": 9.359, "c": 5.404, "beta": 109.48}, "sites": [["Ga", "4a", 0, 0.0844, 0], ["Al", "4a", 0, 0.2512, 0.4998], ["Al", "4a", 0.4993, 0.0831, 0.4998], ["N", "4a", 0.3692, 0.4123, 0.118], ["N", "4a", 0.3716, 0.245, 0.6281], ["N", "4a", 0.3837, 0.083, 0.1286]], "relaxed_in": "r²SCAN", "starting_structure": "a calculated one from the Alexandria database"}, "values": {"host_band_gap_eV": 4.57, "stable_charges": null, "transition_levels": [{"charges": "+2/-2", "above_valence_band_eV": null, "below_conduction_band_eV": null}, {"charges": "-2/-3", "above_valence_band_eV": 3.1, "below_conduction_band_eV": 1.46}]}, "ground_state": {"method": "r²SCAN", "program": "our DFT code", "energy_above_hull_meV_per_atom": 18, "magnetic_order": "none"}, "notes_on_the_results": {"notes": ["Charges from +3 to −3 were calculated, in a supercell of 96 atoms whose images lie 10.8 Å apart. There, at one mean-value k-point, away from Γ, VASP relaxed 46 defect structures with PBEsol, and then, with r²SCAN, the best at each charge that the defect held. A relaxation stops, often at its first step in the second functional, once it is predicted to gain under 4 meV more in the first or 8 meV in the second, and that gain is counted. One that runs out of steps may have up to 50 meV left. The size correction (after Kumagai and Oba) uses a static permittivity of 8.5 to 8.6 by axis. Of two sites it is on the one that is lowest at a charge of −3, by 0.05 eV in PBEsol. Its other charges were started only there, and on another site its levels may differ.", "VASP then ran HSE06 on four of the defect's structures and on the perfect cell, with the atoms held. Those are the states that were stable in r²SCAN or might become so, and the hybrid hasn't tested any other charge. The valence-band top is the perfect cell's highest level, moved by r²SCAN's step from its k-point to the true top, and the gap of 4.6 eV is HSE06's by our DFT code.", "As the Fermi level rises through the gap, the defect's charge seems to go from +2 to −2, then −3. (+2/−2) isn't settled: at a charge of +1, a further electron may well be held like the one before it, but this method can't show by how much. The charge of +2 may not be stable at all, since the state at a charge of −1 may lie lower. The charge of −2 may not be stable at all, since the state at a charge of +1 may lie lower. (−2/−3) lies 3.10 eV above the valence-band top and 1.46 eV below the conduction-band bottom.", "Counting from the valence-band top, the study from r²SCAN's energies, in the same gap, has (+2/−2) unsettled at 1.57 eV; (−2/−3) at 3.39 eV. That study's energy at a charge of −2 isn't plain r²SCAN's, whose self-interaction tends to spread a carrier. The trapped hole's energy is taken from its orbital, as calculated in the same structure without that carrier. Not all of that study's levels are settled.", "At a charge of −3, its 4 nearest N (at first 1.89 Å away) move about 0.2 Å outwards. At a charge of −2, with one unpaired electron and 73% of the atoms' spin on one N, its 4 nearest N (at first 1.89 Å away) move about 0.2 Å outwards. At a charge of +2, with one unpaired electron and 53% of the atoms' spin on one N, one N atom nearby moves 2.3 Å, into the empty site, and then has 3 N at 1.48 Å.", "With self-interaction taken out, the study in r²SCAN traps a hole 3.39 eV from the valence-band top, at a charge of −2. Methods can differ by half an eV or more on such a carrier, even on one structure.", "These further numbers aren't settled. By HSE06's own states, at +2, −2 and −3, (+2/−2) lies 1.64 eV above the valence-band top.", "At a charge of +2 it has in effect become N on Al's site beside a vacancy of N. No barrier to that change was calculated, so a plain vacancy may persist, with other levels. Only the nearest neighbours are listed, so longer bonds may be left out.", "The study in r²SCAN has these doubts, which the hybrid hasn't tested. With the Fermi level at the valence-band top, N on Al's site and a distant vacancy of N together cost 1.0 eV less, so there this vacancy may turn into such a pair. With the Fermi level at the valence-band top, Ga on Al's site and a distant vacancy of Ga together cost 0.8 eV less, so there this vacancy may turn into such a pair.", "HSE06 often makes so wide a gap too narrow, by a few tenths of an eV or, in the widest, by over 2 eV, so levels may lie further from one edge or both than is given, and one just inside the true gap may be missed.", "The remaining notes are on the crystal's structure and ground state.", "Another structure of this formula, one from the Materials Project in space group Cm, lies 12 meV per atom below the crystal."]}, "run_times": {"this_property": ["Our DFT code, r²SCAN single point (12 atoms, 80 k-points): 8 s on 4 vCPUs (AMD EPYC).", "Our DFT code, HSE06 single point with band energies (12 atoms, 36 k-points, bands at 1 k-point): 21 s on 16 vCPUs (AMD EPYC).", "Our DFT code, r²SCAN single point with band energies (12 atoms, 135 k-points, bands at 4 k-points): 12 s on 4 vCPUs (AMD EPYC).", "Our DFT code, r²SCAN DFPT Γ-point phonons, permittivity and Born charges with their ground state (12 atoms, 80 k-points, further k-points of its own for the field's response): 26 s on 16 vCPUs (AMD EPYC).", "pydefect, finite-size charge corrections, 59 runs: 2 to 5 s each on 4 vCPUs (AMD EPYC), summing to 2.4 min.", "Its runs, timed or not, include those on the perfect crystal, and the semilocal search for the defect's structures."]}}